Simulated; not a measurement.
{"formula": "Ag2PdF4", "space_group": "I4/mmm", "property": "relaxed structure and formation energy", "method": {"name": "r²SCAN", "program": "dft", "known_error": "On oxides and halides in our tests, it missed measured formation enthalpies by 0.07 eV per atom and volumes by 1% on average. Its competing phases and elements may have used any of our builds. Put on one zero, their energies agreed within 0.13 meV per atom in nine of ten, but about one magnetic run in fifty ended in another state."}, "notes": ["A learned potential took the relaxation's first steps, and DFT finished it. No distortion of lower symmetry was looked for, except any that an order of spins or orbitals brings, so the crystal may be unstable against one.", "The hull is built from a list of measured and predicted phases of these elements, in the same method. Most of those were relaxed by a learned potential and then loosely by DFT, which in a few left the potential's cell as it was.", "In our tests the cohesive energies of 22 transition metals missed by 0.4 eV per atom on average, and a compound carries its elements' errors in proportion.", "Through its 8 F, Ag shares faces with 2 Ag, edges with 4 Ag and 4 Pd, and corners with 8 Ag. Through its 4 F, Pd shares edges with 8 Ag.", "The formation energy is relative to fcc Ag, fcc Pd (ferromagnetic in r²SCAN, unlike the real metal; the moments lower that metal by about 10 meV per Pd atom) and F₂ molecules.", "r²SCAN puts Cu's and Ag's filled d levels too high, so such a compound's gap is typically 1 to 2 eV too narrow, and can close."], "caution": "Some of these results are doubtful; see the notes after them.", "structure": {"cell": {"a": 5.867, "c": 6.097}, "sites": [["Ag", "4d", 0, 0.5, 0.25], ["Pd", "2a", 0, 0, 0], ["F", "8h", 0.2377, 0.2377, 0]], "relaxed_in": "r²SCAN", "before_relaxation": {"source": "a calculated one from the Alexandria database", "space_group": "I4/mmm", "cell": {"a": 6.015, "c": 6.263}, "sites": [["Ag", "4d", 0, 0.5, 0.25], ["Pd", "2a", 0, 0, 0], ["F", "8h", 0.2351, 0.2351, 0]]}}, "values": {"formation_energy_eV_per_atom": -1.248, "energy_above_hull_meV_per_atom": 39, "cohesive_energy_eV_per_atom": 3.16, "band_gap_eV": 1.94, "gap_is_direct": false, "least_direct_gap_eV": 2.09, "density_g_per_cm3": 6.3, "volume_Å3_per_atom": 14.99, "magnetic_order": "none", "dimensions_of_bonding": 3, "is_polar": false, "nearest_neighbours_Å": {"Pd–F": 1.97, "Ag–F": 2.58}, "neighbours": {"Ag": "8 F at 2.58 Å and 2 Ag at 3.05 Å [AgF₈ cube]", "Pd": "4 F at 1.97 Å [PdF₄ square]", "F": "1 Pd at 1.97 Å and 4 Ag at 2.58 Å"}, "shortest_distances_of_other_pairs_Å": {"Ag–Pd": 3.31}, "lowest_mixture_of_other_formulas": [{"formula": "AgPdF3", "space_group": "P2_1/m", "share_of_atoms": 0.595, "formation_energy_eV_per_atom": -1.318, "structure_is_from": "Alexandria"}, {"formula": "Ag5F4", "space_group": "C2/m", "share_of_atoms": 0.214, "formation_energy_eV_per_atom": -1.064, "structure_is_from": "our own calculations"}, {"formula": "Ag2PdF5", "space_group": "C2/c", "share_of_atoms": 0.191, "formation_energy_eV_per_atom": -1.372, "structure_is_from": "Alexandria"}], "energy_above_that_mixture_meV_per_atom": 26}, "notes_on_the_results": {"notes": ["The crystal lies 39 meV per atom above another structure of this formula, one built by analogy with a form of Ag₂NiF₄, in space group P2_1/c. That structure has a formation energy of −1.288 eV per atom and 14.3 Å³ per atom, and is listed with 14 atoms in its primitive cell. On its own mesh of k-points, that structure's gap is 1.3 eV in r²SCAN.", "No moments survive from a start with parallel spins.", "The band gap is indirect, from the zone-boundary point k = (0.5, 0.5, 0) to Γ. The least direct gap lies at the zone-boundary point k = (0.5, 0.5, 0). Here k is in the reciprocal axes of the conventional cell."]}, "run_times": {"relaxation_and_ground_state": ["The learned potential PET-MAD, first guess at the structure, which DFT may not use (7 atoms): 18 s on 4 vCPUs (Intel Xeon).", "r²SCAN single point (7 atoms, 5×5×5 k-mesh, spin-polarised): 5 s on 4 vCPUs (AMD EPYC).", "r²SCAN relaxation, 2 runs (7 atoms): 8 s (7×7×7 k-mesh, 2 steps) and 13 s (5×5×5 k-mesh, 6 steps) on 4 vCPUs (AMD EPYC).", "r²SCAN single point with band energies, 2 runs (7 atoms, 5×5×5 k-mesh): 4 s (bands at 60 k-points) and 6 s (bands at 7 k-points) on 4 vCPUs (AMD EPYC).", "Together these used 3.6 vCPU-minutes."]}}